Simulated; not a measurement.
{"formula": "FeScTeO6", "space_group": "P4_2nm", "property": "band gap", "method": {"name": "HSE06, without phonons or spin–orbit coupling, but for the values that name the coupling", "program": "dft", "known_error": "In our tests on 44 magnetic insulators of 3d metals, HSE06 missed the measured gap, mostly an edge of absorption, by 0.7 eV on average, and was usually too wide."}, "notes": ["Whether the gap is direct is judged in the zone of the magnetic cell, which is twice as large as the crystal's primitive cell and folds its bands.", "Excitations within a partly filled d shell can absorb light far below this gap.", "That is with the moments along c, and is only an estimate, since a magnet's band edges may be other states in the two methods.", "The remaining notes are on the crystal's structure and ground state.", "r²SCAN+U can choose the wrong magnetic order, or give one to a crystal that really has none."], "structure": {"cell": {"a": 4.687, "c": 9.28}, "sites": [["Fe", "2a", 0, 0, 0], ["Sc", "2a", 0, 0, 0.3291], ["Te", "2a", 0, 0, 0.6646], ["O", "4c", 0.186, 0.186, 0.8241], ["O", "4c", 0.1942, 0.1942, 0.5103], ["O", "4c", 0.2079, 0.2079, 0.1609]], "relaxed_in": "r²SCAN+U (U = 2.5 eV on Fe)", "starting_structure": "a calculated one from the Alexandria database"}, "values": {"band_gap_eV": 3.27, "gap_type": "indirect", "least_direct_gap_eV": 3.3, "band_gap_with_spin_orbit_eV": 3.27, "sizes_of_the_largest_moments_within_atomic_spheres_μB": {"Fe": 4.09}}, "ground_state": {"method": "r²SCAN+U", "program": "dft", "energy_above_hull_meV_per_atom": 18, "band_gap_eV": 2.21, "band_gap_with_spin_orbit_eV": 2.21, "magnetic_order": "antiferromagnetic"}, "notes_on_the_results": {"notes": ["Spin–orbit coupling doesn't change the gap in r²SCAN+U on this structure, and so is taken not to change HSE06's."]}, "run_times": {"this_property": ["HSE06 single point with band energies (36 atoms, 45 k-points, bands at 8 k-points, spin-polarised): 1.9 min on 32 vCPUs (AMD EPYC)."]}}